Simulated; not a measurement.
{"formula": "Ca2MgO3", "space_group": "P-3m1", "property": "point defect", "of": {"defect": "interstitial Mg"}, "method": {"name": "HSE06 supercell at one k-point, with the atoms held where r²SCAN left them after a search in PBEsol, and corrected for its size", "program": "VASP 6.6.1, with our DFT code for the band gap and the permittivities, and pydefect 0.10.1 for the correction", "known_error": "This sort of defect wasn't checked systematically, but donors' levels deeper than 0.1 eV were 0.3 eV from measured ones on average, and anion vacancies' 0.5 eV."}, "notes": ["Charges from +2 to 0 were calculated, in a supercell of 54 atoms whose images lie 9.8 Å apart. There, at one mean-value k-point, away from Γ, VASP relaxed six defect structures with PBEsol, and then, with r²SCAN, the best at each charge that the defect held. A relaxation stops, often at its first step in the second functional, once it is predicted to gain under 4 meV more in the first or 8 meV in the second, and that gain is counted. One that runs out of steps may have up to 50 meV left. The size correction (after Kumagai and Oba) uses a static permittivity of 13.2 to 13.9 by axis.", "Only its likeliest places were calculated, so a lower one may have been missed. Only the nearest neighbours are listed, so longer bonds may be left out.", "The remaining notes are on the crystal's structure and ground state.", "The gap in r²SCAN is typically 20 to 30% too narrow, by our tests."], "caution": "Some of these results are doubtful; see the notes after them.", "values": {"host_band_gap_eV": 5.73, "stable_charges": null, "transition_levels": [{"charges": "+2/+1", "above_valence_band_eV": null, "below_conduction_band_eV": null}, {"charges": "+1/0", "above_valence_band_eV": null, "below_conduction_band_eV": null}]}, "structure": {"cell": {"a": 3.257, "c": 7.999}, "sites": [["Ca", "2d", "1/3", "2/3", 0.323], ["Mg", "1a", 0, 0, 0], ["O", "1b", 0, 0, 0.5], ["O", "2d", "1/3", "2/3", 0.8536]], "relaxed_in": "r²SCAN", "starting_structure": "a calculated one from the Open Quantum Materials Database"}, "ground_state": {"method": "r²SCAN", "program": "our DFT code", "energy_above_hull_meV_per_atom": 80, "magnetic_order": "none"}, "notes_on_the_results": {"notes": ["VASP then ran HSE06 on two of the defect's structures and on the perfect cell, with the atoms held. Those are the states that were stable in r²SCAN or might become so, and the hybrid hasn't tested any other charge. The valence-band top is the perfect cell's highest level, moved by r²SCAN's step from its k-point to the true top, and the gap of 5.7 eV is HSE06's by our DFT code.", "As the Fermi level rises through the gap, the defect's charge seems to go from +2 to +1, then 0. (+2/+1) isn't settled: at a charge of +1, the study in r²SCAN, with self-interaction taken out, traps its electron, and the hybrid binds it less than that study does, and by under 0.6 eV if at all, on a structure from that study. (+1/0) isn't settled: at a charge of +1, the study in r²SCAN, with self-interaction taken out, traps its electron, and the hybrid binds it less than that study does, and by under 0.6 eV if at all, on a structure from that study. It isn't known whether the defect can turn negative.", "Counting from the valence-band top, the study from r²SCAN's energies, in the same gap, has (+2/+1) at 4.99 eV; (+1/0) not settled. That study's energy at a charge of +1 isn't plain r²SCAN's, whose self-interaction tends to spread a carrier. The trapped electron's energy is taken from its orbital, as calculated in the same structure without that carrier. Not all of that study's levels are settled.", "At a charge of +2, it has 4 O at 1.83 to 1.91 Å.", "With self-interaction taken out, the study in r²SCAN traps an electron 0.74 eV from the conduction-band bottom, at a charge of +1. Methods can differ by half an eV or more on such a carrier, even on one structure.", "These further numbers aren't settled. A state at a charge of +1 isn't counted, since a carrier is bound less than in r²SCAN with its self-interaction taken out. If it is counted, then by HSE06's own states, at +2 and +1, (+2/+1) lies 0.31 eV below the conduction-band bottom.", "HSE06 often makes so wide a gap too narrow, by a few tenths of an eV or, in the widest, by over 2 eV, so levels may lie further from one edge or both than is given, and one just inside the true gap may be missed."]}, "run_times": {"this_property": ["Our DFT code, r²SCAN single point (6 atoms, 144 k-points): 2 s on 4 vCPUs (Intel Xeon 6975P-C).", "Our DFT code, HSE06 single point with band energies (6 atoms, 72 k-points, bands at 1 k-point): 7 s on 16 vCPUs (AMD EPYC).", "Our DFT code, r²SCAN single point with band energies (6 atoms, 243 k-points, bands at 4 k-points): 4 s on 4 vCPUs (Intel Xeon 6975P-C).", "Our DFT code, r²SCAN DFPT Γ-point phonons, permittivity and Born charges with their ground state (6 atoms, 144 k-points, further k-points of its own for the field's response): 19 s on 4 vCPUs (AMD EPYC).", "pydefect, finite-size charge corrections, 10 runs: 2 to 3 s each on 4 vCPUs, summing to 22 s.", "Its runs, timed or not, include those on the perfect crystal, and the semilocal search for the defect's structures."]}}